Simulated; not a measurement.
{"formula": "Ta2WFe", "space_group": "P4/mmm", "property": "magnetic ground state among collinear orders", "method": {"name": "r²SCAN", "program": "dft", "known_error": "On metals of V to Ni other than oxides and halides in our tests, it told rightly whether a magnet has a net moment or is an antiferromagnet in 82 of 96, made strong magnets' net moments 14% too large on average, and gave moments to 13 of 22 that have no magnetic order. Its competing phases and elements may have used any of our builds. Put on one zero, their energies agreed within 0.13 meV per atom in nine of ten, but about one magnetic run in fifty ended in another state."}, "notes": ["The moments are spins alone, and a site's is that within a sphere whose radius is about 0.4 of its atom's shortest bond.", "The values with spin–orbit coupling rest on a further run, with no atom moved and the spins started along c. All the others leave it out.", "The polarisation is averaged over about 0.1 eV.", "Moments that are too large can reverse the polarisation's sign, as they do in iron.", "r²SCAN puts the magnetic metals Cr, Fe and Co too low in energy beside many of their compounds, so one that has been made can seem unstable, most of all where that element is among its competing phases.", "In our tests r²SCAN made most magnetic metals' net moments too large, a few by over half. A weak moment can be several times too large, and even a large one may not be real."], "caution": "Some of these results are doubtful; see the notes after them.", "structure": {"cell": {"a": 3.178, "c": 6.228}, "sites": [["Ta", "2g", 0, 0, 0.2577], ["W", "1c", 0.5, 0.5, 0], ["Fe", "1d", 0.5, 0.5, 0.5]], "relaxed_in": "r²SCAN", "starting_structure": "a calculated one from the Alexandria database"}, "values": {"magnetic_order": "ferromagnetic", "kind_of_order_is_decided_in_this_method": true, "net_moment_μB_per_formula_unit": 1.02, "magnetisation_T": 0.19, "site_moments_μB": {"Ta": -0.23, "W": 0.08, "Fe": 1.84}, "spin_polarisation_at_fermi_level_percent": 23, "with_spin_orbit": {"sizes_of_spin_moments_μB": {"Ta": 0.23, "Fe": 1.84}, "net_spin_moment_μB_per_formula_unit": 1.0}, "without_it_on_the_same_k_points": {"sizes_of_spin_moments_μB": {"Ta": 0.24, "Fe": 1.83}, "net_spin_moment_μB_per_formula_unit": 0.99}, "list_of_orders": [{"order": "parallel spins", "energy_meV_per_magnetic_atom": 0}, {"order": "spins opposed in none of the Fe–Fe pairs at 3.18 Å and half at 6.22 Å", "energy_meV_per_magnetic_atom": 21}, {"order": "spins opposed in none of the Fe–Fe pairs at 3.18 Å and all at 6.22 Å", "energy_meV_per_magnetic_atom": 29}, {"order": "spins opposed in half of the Fe–Fe pairs at 3.18 Å and none at 6.22 Å", "energy_meV_per_magnetic_atom": 109}, {"order": "spins opposed in all of the Fe–Fe pairs at 3.18 Å and none at 6.22 Å", "energy_meV_per_magnetic_atom": 176}]}, "ground_state": {"method": "r²SCAN", "program": "dft", "energy_above_hull_meV_per_atom": 54}, "notes_on_the_results": {"notes": ["By their coarse meshes of k-points, the list's energies can be several meV off.", "This is the lowest state found from 12 collinear starts. The list's distances and energies, per Fe, are from rougher runs with fewer k-points, on the structure relaxed from parallel spins. With the two compared states relaxed and with the full k-points, the best other state of short period (spins opposed in none of the pairs at 3.18 Å and all at 6.22 Å) lies 26 meV per Fe higher. An order that turns over less often, as with two layers up and two down, or unevenly, as with one spin in four, lies closer to parallel spins, at +21 meV per Fe in the rougher runs, but isn't counted as the best other state. The list leaves out further states, from +114 up."]}}